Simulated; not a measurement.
{"formula": "MgRu4Sn3", "space_group": "I4/mmm", "property": "band gap", "method": {"name": "HSE06, without phonons or spin–orbit coupling", "program": "dft", "known_error": "In our tests HSE06 closed several narrow gaps, of up to 0.3 eV, and an optical one of 0.75 eV. A zero can also be false where the real crystal has a lower symmetry."}, "caution": "The crystal's structure or ground state is in some doubt; see the notes after the results.", "values": {"band_gap_eV": 0.0, "band_gap_with_spin_orbit_eV": null}, "structure": {"cell": {"a": 4.487, "c": 12.659}, "sites": [["Mg", "2a", 0, 0, 0], ["Ru", "8g", 0, 0.5, 0.1274], ["Sn", "2b", 0, 0, 0.5], ["Sn", "4e", 0, 0, 0.2451]], "relaxed_in": "r²SCAN", "starting_structure": "a calculated one from the Alexandria database"}, "ground_state": {"method": "r²SCAN", "program": "dft", "energy_above_hull_meV_per_atom": 10, "band_gap_eV": 0.0, "band_gap_with_spin_orbit_eV": 0.0, "magnetic_order": "none"}, "notes_on_the_results": {"notes": ["HSE06 with spin–orbit coupling wasn't run, since so plain a metal would have no gap with it either.", "The remaining notes are on the crystal's structure and ground state.", "The crystal lies 10 meV per atom above another structure of this formula, one from our own calculations in space group R-3m."]}, "run_times": {"this_property": ["HSE06 single point with band energies (8 atoms, 147 k-points, bands at 11 k-points): 2.7 min on 16 vCPUs (AMD EPYC)."]}}